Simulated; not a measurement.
{"formula": "AgHg2InSe4", "space_group": "Cm", "property": "point defect", "of": {"defect": "Se vacancy", "site": ["Se", "2a", 0.8151, 0, 0.8065]}, "method": {"name": "r²SCAN+rVV10 supercell at one k-point, searched from several starting structures in PBEsol, corrected for its size, and set against HSE06's band edges", "program": "VASP 6.6.1, with our DFT code for the band edges and the permittivity, and pydefect 0.10.1 for the correction", "known_error": "Seven anion vacancies' levels were 0.6 eV from measured ones on average; formation energies were 0.5 eV off for Schottky and Frenkel pairs, nearly all in halides, and a like calculation of neutral oxygen vacancies was 0.8 eV off; those tests had no host whose gap r²SCAN closes."}, "notes": ["The remaining notes are on the crystal's structure and ground state.", "r²SCAN+rVV10 puts Cu's and Ag's filled d levels too high, so such a compound's gap is typically 0.6 to 1.1 eV too narrow, and can close."], "caution": "Some of these results are doubtful; see the notes after them.", "structure": {"cell": {"a": 15.786, "b": 4.29, "c": 7.438, "beta": 116.58}, "sites": [["Ag", "2a", 0, 0, 0], ["Hg", "2a", 0.2285, 0, 0.8406], ["Hg", "2a", 0.7594, 0, 0.4211], ["In", "2a", 0.4927, 0, 0.4447], ["Se", "2a", 0.0417, 0, 0.6841], ["Se", "2a", 0.3079, 0, 0.2674], ["Se", "2a", 0.57, 0, 0.2079], ["Se", "2a", 0.8151, 0, 0.8065]], "relaxed_in": "r²SCAN+rVV10", "starting_structure": "a calculated one, made by putting other elements into a structure from the Materials Project or the Crystallography Open Database and relaxing it with the learned potential PET-OMat"}, "values": {"host_band_gap_eV": 0.23, "stable_charges": [0], "transition_levels": [], "formation_energy_with_fermi_level_at_valence_band_top_eV": {"+2": 0.6, "0": 0.43, "-1": 1.27}, "formation_energy_with_fermi_level_in_mid_gap_eV": 0.43, "growth_for_these_energies": {"favours_the_defect": "most", "chemical_potentials_from_elements_at_0_K_eV": {"Se": -0.47}, "in_equilibrium_with": ["the phases into which the crystal would decompose, in its place", "elemental Ag", "solid HgSe from the Materials Project", "solid AgInSe₂ from the Materials Project", "solid HgIn₂Se₄ from the Materials Project"]}, "opposite_growth": {"chemical_potentials_from_elements_at_0_K_eV": {"Se": -0.02}, "in_equilibrium_with": ["the phases into which the crystal would decompose, in its place", "solid HgSe from the Materials Project", "solid AgInSe₂ from the Materials Project", "solid HgIn₂Se₄ from the Materials Project", "solid AgSe₂ (structure by analogy)"], "adds_to_formation_energy_eV": 0.45}}, "ground_state": {"method": "r²SCAN+rVV10", "program": "our DFT code", "energy_above_hull_meV_per_atom": 29, "magnetic_order": "none"}, "notes_on_the_results": {"notes": ["Charges from +2 to −2 were calculated, in a supercell of 48 atoms whose images lie 10.3 Å apart. There, at one mean-value k-point, away from Γ, VASP relaxed 15 defect structures with PBEsol, and then, with r²SCAN+rVV10, the best at each charge that the defect held. A relaxation stops, often at its first step in the second functional, once it is predicted to gain under 4 meV more in the first or 8 meV in the second, and that gain is counted. One that runs out of steps may have up to 50 meV left. The size correction (after Kumagai and Oba) uses a static permittivity taken as 16 to 21 by axis. In our DFT code's perturbation theory with r²SCAN a polar vibration is too near zero in frequency to fix the permittivity, and that vibration is taken as real and very soft. That functional gives this crystal next to no gap, so the permittivity is a rough one, from a coarse k-mesh that avoids the points of high symmetry. Of three sites it is on the one that is lowest at a charge of +2, by 0.02 and 0.55 eV in PBEsol. Its other charges were started only there, and on another site its levels may differ. Of the four sites that Se has, only three were calculated.", "Aligned by the mean electrostatic potential, HSE06's valence-band top lies 0.30 eV below r²SCAN+rVV10's, and its conduction-band bottom 0.08 eV below r²SCAN+rVV10's, whose gap is 0.00 eV with the supercell's settings. Since its bands meet or nearly do, r²SCAN+rVV10's edges needn't be the same states as HSE06's, so whatever rests on them is rough. Spin–orbit coupling is left out, and may narrow that gap by up to a few tenths of an eV. Unless it is said below, a deep level stays put while those edges move, so its depth changes by that edge's shift.", "The defect is neutral at every Fermi level, with no level in the gap. No positive state was found to be stable in the gap (though the crossing (+2/0) lies only 0.09 eV inside the valence band).", "At a charge of 0, its 3 nearest Hg (at first 2.61 Å away) move about 0.7 Å inwards, and its nearest Ag (at first 2.61 Å away) moves about 0.95 Å inwards.", "At a charge of +2 it or the atoms near it can rearrange, but the best such structure that was found misses being stable by 0.18 eV where it comes nearest: its 3 nearest Hg (at first 2.61 Å away) move about 0.7 Å outwards, and its nearest Ag (at first 2.61 Å away) moves about 0.45 Å outwards.", "These energies put the crystal 29 meV per atom above its competing phases of other formulas, which is within the functional's error, so it is taken as level with them, which narrows the chemical potentials' range or fixes them.", "Not every starting structure settled in the search for a distortion that traps an electron at a charge of +2, so a lower state at a charge of +1 may have been missed.", "With the Fermi level at the valence-band top, the formation energy is 2.17 eV at a charge of −2. By these runs that charge is never stable, and in a larger cell the defect may not keep it."]}, "run_times": {"this_property": ["Our DFT code, r²SCAN single point, 2 runs (8 atoms): 12 s (48 k-points) and 27 s (200 k-points) on 4 vCPUs (AMD EPYC).", "Our DFT code, r²SCAN single point (8 atoms, 432 k-points): 18 s on 16 vCPUs (AMD EPYC).", "Our DFT code, r²SCAN single point with band energies (8 atoms, 192 k-points, bands at 283 k-points): 22 s on 16 vCPUs (AMD EPYC).", "Our DFT code, r²SCAN single point with band energies, 3 runs (8 atoms): from 32 s (192 k-points, bands at 16 k-points) to 34 s (192 k-points, bands at 22 k-points) on 4 vCPUs (AMD EPYC), summing to 99 s.", "Our DFT code, HSE06 single point with band energies, 3 runs (8 atoms, 80 k-points): from 2.2 min (bands at 5 k-points) to 3.9 min (bands at 2 k-points) on 16 vCPUs (AMD EPYC), summing to 9.8 min.", "Our DFT code, HSE06 single point (8 atoms, 80 k-points): 98 s on 16 vCPUs (AMD EPYC).", "Our DFT code, r²SCAN DFPT permittivity and Born charges with their ground state (8 atoms, 45 k-points): 9.8 min on 4 vCPUs (AMD EPYC).", "Our DFT code, r²SCAN DFPT Γ-point phonons with their ground state (8 atoms, 45 k-points): 45 min on 4 vCPUs (Intel Xeon 6975P-C).", "pydefect, finite-size charge corrections, 19 runs: 2 to 5 s each on 4 vCPUs, summing to 54 s.", "Its runs, timed or not, include those on the perfect crystal, and any on an element, but not those behind its hull of competing phases."]}}